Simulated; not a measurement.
{"formula": "Cs3NaNp2O9", "space_group": "P-3m1", "property": "refractive index and optical absorption", "method": {"name": "r²SCAN by independent particles, moved to HSE06's gap, without excitons, local fields, phonons or spin–orbit coupling", "program": "dft", "known_error": "In our tests on 54 crystals with direct gaps over 1.2 eV, it missed the refractive index measured below the gap by 3% on average, while Abbe numbers were about a quarter too high, and absorption near the edge was often only half the measured."}, "notes": ["The onsets share the error of HSE06's gap. In our three tests on gaps that end in an empty f level, HSE06 without spin–orbit coupling lay 0 to 1.1 eV above the measured optical gap.", "The remaining notes are on the crystal's structure and ground state.", "Where empty 5f levels set the gap, that in r²SCAN can be far narrower than a hybrid functional's, and we haven't tested it against measurement.", "With spin–orbit coupling a gap in r²SCAN is usually too narrow, so it needn't be nearer the real one than the gap without."], "caution": "Some of these results are doubtful; see the notes after them.", "values": {"refractive_index_at_long_wavelengths": 2.08, "electronic_permittivity": 4.34, "refractive_index_at_589_nm": 2.18, "birefringence_at_long_wavelengths": 0.001, "birefringence_at_589_nm": 0.003, "abbe_number": 13, "onset_of_direct_absorption_at_1_per_μm_eV": 2.98, "onset_above_band_gap_eV": 0.2, "onset_of_direct_absorption_at_10_per_μm_eV": 3.72, "direct_absorption_at_589_nm_per_μm": 0, "efficiency_of_an_ideal_solar_cell_0.5_μm_thick_by_direct_absorption_percent": 3.9}, "structure": {"cell": {"a": 6.277, "c": 7.759}, "sites": [["Cs", "1a", 0, 0, 0], ["Cs", "2d", "1/3", "2/3", 0.3513], ["Na", "1b", 0, 0, 0.5], ["Np", "2d", "1/3", "2/3", 0.8478], ["O", "3e", 0.5, 0, 0], ["O", "6i", 0.1888, 0.8112, 0.704]], "relaxed_in": "r²SCAN", "starting_structure": "a calculated one from the Alexandria database"}, "ground_state": {"method": "r²SCAN", "program": "dft", "energy_above_hull_meV_per_atom": 85, "magnetic_order": "none"}, "notes_on_the_results": {"notes": ["Every transition is moved up by 1.63 eV, which makes the least direct gap 2.78 eV, as in HSE06. That is also its band gap.", "The transition across r²SCAN's least direct gap, at A, is forbidden or nearly so: its Kane energy 2|p|²/m is under 0.01 eV. The first transition at that point whose mean Kane energy is 1 eV or more lies 0.98 eV higher.", "The polarisations' onsets lie close together: their spread, from where one reaches 1 per μm to where all do, is 0.07 eV.", "Up to 10 eV, the mean ε₂, smoothed by 0.1 eV, has peaks of 4.9 at 3.9 eV, 4.9 at 6.5 eV and 6.9 at 8.3 eV.", "Sunlight (AM1.5G) offers 3.3 mA/cm² above the band gap of 2.78 eV, of which a film 500 nm thick on a mirror, with no reflection at its front, absorbs 1.7. With only the radiative loss of a perfect absorber with that gap, a film's efficiency would be 3.9%. That is as uncertain as the absorption near the edge.", "The shift exceeds the gap that it corrects, so the strength of the absorption near the edge is uncertain. With an empty 5f shell, the real absorption can begin far under HSE06's gap. UO₃'s begins about 1 eV under it (Wei et al., Chem. Sci. 16, 6744, 2025), and uranyl salts absorb from 2.5 eV (Skrodzki et al., Sci. Rep. 8, 11629, 2018), though our HSE06 gives UO₂F₂ a gap of 5.0 eV. If p, d or f levels of Np form a band edge, spin–orbit coupling mixes them, which can brighten a weak or forbidden transition, though not one that parity forbids. r²SCAN misplaces the f levels of Np, so the transitions from or to them are unreliable.", "Spin–orbit coupling, which is left out, narrows the least direct gap by 0.69 eV, and may move the onsets by as much. The absorption at 589 nm could then be much stronger. The Abbe number would be lower, with the edge so near to blue light. A solar cell's efficiency could be far from this one."]}, "run_times": {"this_property": ["HSE06 single point with band energies (15 atoms, 72 k-points, bands at 4 k-points): 99 s on 16 vCPUs (Intel Xeon).", "r²SCAN single point with independent-particle optics, 2 runs (15 atoms, 100 k-points): 19 s (1 k-point for the optics, 45 empty bands) and 5.6 min (77 empty bands, k·p interpolation between the k-points) on 4 vCPUs (Intel Xeon).", "Together these used 50 vCPU-minutes."]}}